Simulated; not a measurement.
{"formula": "ScOsGe", "space_group": "P-62m", "property": "Bader charges", "method": {"name": "r²SCAN, with Bader's analysis of the density", "program": "our DFT code", "known_error": "In our tests on over 100 crystals, our DFT code's and VASP's mean charges of an element differed by 0.01 e in the median, and by about 0.3 e at most, in perchlorates, where our DFT code's match a calculation with all the electrons."}, "notes": ["Sites are numbered by element in the order of the structure's list, and are given only where an element's atoms differ by 0.05 e or more.", "A Bader charge is not an oxidation state: in a salt it's usually smaller, and in an alloy it also counts how the atoms share the space.", "Our own script averages the atoms' charges, and gives any maximum of the density on a bond between two like atoms of a non-metal or metalloid to those atoms.", "Electrons between the atoms, as in an electride, count as an atom's unless the density has a maximum there.", "The values leave out spin–orbit coupling."], "values": {"mean_charges_e": {"Sc": 1.59, "Os": -1.03, "Ge": -0.57}, "charges_of_unlike_sites_e": {"Ge1": 0.05, "Ge2": -0.88}, "mean_basin_volumes_Å3": {"Sc": 9.9, "Os": 21.5, "Ge": 16.8}}, "structure": {"cell": {"a": 6.966, "c": 3.44}, "sites": [["Sc", "3f", 0.4011, 0, 0], ["Os", "3g", 0.7449, 0, 0.5], ["Ge", "1a", 0, 0, 0], ["Ge", "2d", "1/3", "2/3", 0.5]], "relaxed_in": "r²SCAN", "starting_structure": "a calculated one from the Materials Project"}, "ground_state": {"method": "r²SCAN", "program": "our DFT code", "energy_above_hull_meV_per_atom": 0, "magnetic_order": "none"}, "run_times": {"this_property": ["Our DFT code, r²SCAN single point with Bader charges (9 atoms, 686 k-points): 28 s on 4 vCPUs (AMD EPYC)."]}}